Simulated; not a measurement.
{"formula": "Ca3Pd2Au9", "space_group": "Immm", "property": "Bader charges", "method": {"name": "r²SCAN, with Bader's analysis of the density", "program": "our DFT code", "known_error": "In our tests on over 100 crystals, our DFT code's and VASP's mean charges of an element differed by 0.01 e in the median, and by about 0.3 e at most, in perchlorates, where our DFT code's match a calculation with all the electrons."}, "notes": ["Sites are numbered by element in the order of the structure's list, and are given only where an element's atoms differ by 0.05 e or more.", "A Bader charge is not an oxidation state: in a salt it's usually smaller, and in an alloy it also counts how the atoms share the space.", "Our own script averages the atoms' charges, and gives any maximum of the density on a bond between two like atoms of a non-metal or metalloid to those atoms.", "Electrons between the atoms, as in an electride, count as an atom's unless the density has a maximum there.", "The values leave out spin–orbit coupling."], "structure": {"cell": {"a": 4.502, "b": 10.178, "c": 12.473}, "sites": [["Ca", "2a", 0, 0, 0], ["Ca", "4i", 0, 0, 0.3023], ["Pd", "4h", 0, 0.1658, 0.5], ["Au", "2d", 0.5, 0, 0.5], ["Au", "8l", 0, 0.2756, 0.1238], ["Au", "8l", 0, 0.3689, 0.3405]], "relaxed_in": "r²SCAN", "starting_structure": "a calculated one from the Alexandria database"}, "values": {"mean_charges_e": {"Ca": 1.49, "Pd": -0.18, "Au": -0.46}, "charges_of_unlike_sites_e": {"Au1": -0.35, "Au2": -0.39, "Au3": -0.55}, "mean_basin_volumes_Å3": {"Ca": 13.6, "Pd": 17.8, "Au": 23.2}}, "ground_state": {"method": "r²SCAN", "program": "our DFT code", "energy_above_hull_meV_per_atom": 26, "magnetic_order": "none"}, "run_times": {"this_property": ["Our DFT code, r²SCAN single point with Bader charges (14 atoms, 324 k-points): 30 s on 16 vCPUs (Intel Xeon)."]}}